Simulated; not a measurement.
{"material": "amorphous Sn₇₂Al₂₈ oxide", "nominal_atomic_percent": {"Al": 9.79, "O": 65.03, "Sn": 25.17}, "how_its_cells_were_made": "The learned potential PET-MAD-S 1.6 cooled 6 melts of about 102 atoms (starting temperature 3300 to 3900 K) at 73 to 86 K/ps, with its pressure corrected to DFT's, to 45% of their starting temperature, and then to 300 K in a few ps. VASP, in r²SCAN+rVV10 without spin, then relaxed each glass's atoms and volume at 0 K. Springs kept the hot anions from pairing. So fast a quench leaves more disorder than a real glass has, and the composition may really crystallise or unmix.", "cell": "Number 3 of 6. One cell's values scatter about the glass's.", "atoms_in_the_cell": {"Al": 10, "O": 67, "Sn": 26}, "structure": {"method": "A learned potential's quench, last relaxed in r²SCAN+rVV10 by our DFT code.", "cubic_cell_side_angstrom": 10.749, "positions_angstrom": {"Al": [[7.71, 10.27, 10.31], [8.49, 3.28, 6.96], [0.51, 6.48, 2.74], [7.78, 5.97, 5.57], [5.33, 9.15, 1.02], [10.27, 1.19, 6.79], [3.2, 5.02, 1.78], [6.08, 1.38, 1.55], [4.43, 3.39, 10.19], [3.65, 8.0, 6.32]], "O": [[8.25, 4.8, 0.63], [7.98, 7.58, 6.43], [7.26, 2.61, 1.27], [4.3, 7.45, 1.42], [10.38, 8.33, 5.09], [0.13, 10.58, 3.12], [0.55, 7.43, 8.06], [5.82, 8.97, 2.72], [9.16, 2.78, 3.15], [2.97, 10.46, 9.45], [9.55, 0.34, 1.03], [0.81, 9.01, 0.27], [5.86, 8.19, 10.29], [5.68, 0.86, 8.27], [10.31, 6.15, 10.55], [5.02, 8.7, 7.41], [5.74, 1.03, 3.24], [8.47, 8.84, 0.37], [0.47, 1.95, 8.25], [8.72, 5.16, 4.27], [9.92, 2.91, 5.94], [10.65, 10.22, 8.75], [3.09, 6.26, 6.5], [9.11, 10.64, 6.21], [1.84, 3.71, 6.1], [3.6, 2.95, 4.15], [7.43, 4.75, 6.81], [3.83, 5.62, 3.35], [1.86, 6.21, 1.46], [1.27, 8.22, 2.87], [9.78, 7.27, 2.08], [6.16, 3.48, 9.44], [7.57, 9.74, 8.59], [7.06, 2.29, 6.05], [2.89, 10.7, 4.03], [4.85, 3.97, 6.03], [2.11, 8.09, 5.3], [3.86, 4.32, 8.62], [8.42, 9.39, 3.21], [1.01, 4.61, 9.14], [4.39, 4.96, 0.42], [0.99, 2.49, 3.7], [6.12, 3.85, 3.41], [2.99, 2.41, 9.75], [2.64, 9.3, 7.27], [0.86, 0.5, 5.76], [10.13, 2.85, 0.29], [8.21, 6.83, 9.19], [4.68, 0.77, 5.66], [0.98, 5.68, 4.4], [8.75, 1.7, 7.72], [3.66, 9.92, 1.23], [6.72, 9.97, 5.52], [10.03, 5.64, 6.61], [2.95, 1.65, 7.12], [5.6, 6.31, 8.46], [8.94, 4.02, 8.67], [6.24, 6.3, 4.88], [4.47, 8.27, 4.74], [6.31, 10.62, 0.62], [8.32, 1.15, 9.94], [1.18, 1.07, 0.74], [2.81, 7.64, 9.93], [4.65, 2.07, 0.76], [6.96, 6.34, 2.05], [10.59, 4.83, 2.34], [2.21, 3.67, 1.29]], "Sn": [[9.99, 5.81, 8.61], [0.62, 4.52, 0.45], [10.58, 1.64, 2.24], [3.25, 4.81, 5.13], [1.21, 9.63, 4.48], [5.66, 4.46, 7.73], [3.07, 0.9, 0.31], [2.09, 3.21, 8.12], [5.57, 2.5, 4.72], [4.53, 6.69, 10.14], [6.81, 7.97, 8.14], [10.44, 1.06, 9.93], [5.45, 7.03, 3.28], [8.05, 3.13, 10.24], [10.44, 3.97, 4.32], [5.06, 10.12, 4.24], [2.39, 1.69, 5.12], [8.43, 6.82, 0.56], [1.47, 9.02, 8.99], [9.89, 9.27, 1.86], [7.27, 0.49, 7.09], [8.52, 9.12, 5.11], [2.39, 8.23, 1.19], [7.8, 4.28, 2.55], [4.03, 0.0, 7.68], [0.75, 6.91, 6.1]]}}, "density": {"method": "The volume that VASP's r²SCAN+rVV10 gave after the learned potential's quench.", "known_error": "It was 4% from the measured density (root mean square) in 45 oxide glasses and dense films.", "g_per_cm3": 5.92}, "thermal_conductivity": {"method": "Calculated by the harmonic theory of Allen and Feldman, in r²SCAN+rVV10 without spin, by our plane-wave PAW DFT code. That relaxed the cell's atoms again at its volume, to 0.003 eV/Å, and found its force constants by perturbation theory, at 500 eV and Γ. They were interpolated to 4×4×4 wavevectors, with the long-ranged forces of the Born charges. A mode's diffusivity sums its couplings to the others by the heat flux, and we gave that sum's delta function a Gaussian's standard deviation of 1.2 meV, which is four spacings of the lower half of the modes. The modes have Bose–Einstein statistics, and the structure is frozen at every temperature. Anharmonicity, the long free paths of sound waves, any electrons' heat and a film's interfaces are left out.", "known_error": "It usually reads low, and it failed its check on films. For about 55 bulk oxide glasses at room temperature, it gave a median 0.8 of the measured value, and 0.65 to 1.1 for eight in ten. About a quarter of those were measured as diffusivities, which we multiplied by our own heat capacities. For 19 oxide and nitride films the median was 0.8 too, but that range was 0.5 to 1.6, and it predicted the changes between one laboratory's films no better than assuming none. In–Zn and In–Ga–Zn oxides read 0.45 to 0.75, and no oxide of Hf or Zr could be checked. Other temperatures are nearly unchecked, and the cold values can be much lower still, as Si₃N₄'s was at 100 K.", "at_300_k_w_per_m_k": 0.865, "along_x_y_and_z_at_300_k_w_per_m_k": [0.821, 0.921, 0.853], "by_temperature_w_per_m_k": {"100 K": 0.43, "150 K": 0.593, "200 K": 0.713, "250 K": 0.801, "300 K": 0.865, "400 K": 0.946, "500 K": 0.991, "600 K": 1.02}}, "dielectric_response": {"method": "Perturbation theory in r²SCAN+rVV10 by our DFT code, on a shifted 2×2×2 mesh, with the ions' part from the harmonic modes at Γ. One soft mode can dominate that part in a cell.", "known_error": "These weren't themselves checked against measurements. In 356 oxide cells both constants were a median 2% above those of a method in VASP, whose static constant erred by about 25% against measured oxides. That one was 1.6 to 1.8 times too high for five of nine films with much La or Zr, and only 0.4 to 0.6 of the four highest measured constants, those of Nb₂O₅, SrTa₂O₆, LaLuO₃ and a bismuth borate.", "electronic_dielectric_constant": 3.97, "static_dielectric_constant": 13.2, "mean_born_charges_e": {"Al": 3.0, "O": -2.03, "Sn": 4.08}}, "run_times": ["r²SCAN+rVV10 relaxation, perturbation theory with a field and Allen–Feldman sums in our DFT code (103 atoms): 593 s on 16 vCPUs (AMD EPYC)."]}